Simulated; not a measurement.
{"formula": "LaAg2GaAl", "space_group": "P4/nmm", "property": "relaxed structure and formation energy", "method": {"name": "r²SCAN", "program": "dft", "known_error": "On alloys and other crystals with few anions or none in our tests, it missed measured formation enthalpies by 0.05 eV per atom and volumes by 1.5% on average. Its competing phases and elements may have used any of our builds. Put on one zero, their energies agreed within 0.13 meV per atom in nine of ten, but about one magnetic run in fifty ended in another state."}, "notes": ["A learned potential took the relaxation's first steps, and DFT finished it. No distortion of lower symmetry was looked for, except any that an order of spins or orbitals brings, so the crystal may be unstable against one.", "The hull is built from a list of measured and predicted phases of these elements, in the same method. Most of those were relaxed by a learned potential and then loosely by DFT, which in a few left the potential's cell as it was.", "In our tests the cohesive energies of 22 transition metals missed by 0.4 eV per atom on average, and a compound carries its elements' errors in proportion.", "The states at the Fermi level are averaged over about 0.1 eV.", "A label such as Ag1 counts that element's sites, in the structure's order.", "The formation energy is relative to double hcp La, fcc Ag, α-Ga and fcc Al.", "Our list of phases has no other structure of this formula, so none was compared."], "values": {"formation_energy_eV_per_atom": -0.387, "energy_above_hull_meV_per_atom": 74, "cohesive_energy_eV_per_atom": 3.61, "band_gap_eV": 0.0, "states_at_fermi_level_per_eV_per_atom": 0.59, "unenhanced_sommerfeld_coefficient_mJ_per_K2_per_mol_of_atoms": 1.38, "density_g_per_cm3": 7.03, "volume_Å3_per_atom": 21.32, "magnetic_order": "none", "dimensions_of_bonding": 3, "is_polar": false, "nearest_neighbours_Å": {"Ag–Al": 2.55, "Ag–Ga": 2.63, "La–Ag": 3.39}, "neighbours": {"La": "8 Ag (4 at 3.39 and 4 at 3.53 Å), 4 Ga at 3.41 Å and 4 Al at 3.46 Å", "Ag1": "4 Al at 2.62 Å, 4 Ag at 3.18 Å and 4 La at 3.53 Å [distorted cuboctahedron]", "Ag2": "1 Al at 2.55 Å, 4 Ga at 2.63 Å and 4 La at 3.39 Å", "Ga": "4 Ag at 2.63 Å, 4 Ga at 3.18 Å and 4 La at 3.41 Å", "Al": "5 Ag (1 at 2.55 and 4 at 2.62 Å) and 4 La at 3.46 Å"}, "lowest_mixture_of_other_formulas": [{"formula": "LaAg3Al2", "space_group": "Cmmm", "share_of_atoms": 0.6, "formation_energy_eV_per_atom": -0.359, "structure_is_from": "the Materials Project"}, {"formula": "LaGa2", "space_group": "P6/mmm", "share_of_atoms": 0.3, "formation_energy_eV_per_atom": -0.819, "structure_is_from": "the Materials Project"}, {"formula": "Ag", "share_of_atoms": 0.1}], "energy_above_that_mixture_meV_per_atom": 74}, "structure": {"origin_choice": 2, "cell": {"a": 4.492, "c": 10.564}, "sites": [["La", "2c", 0.25, 0.25, 0.2572], ["Ag", "2a", 0.75, 0.25, 0], ["Ag", "2c", 0.25, 0.25, 0.6304], ["Ga", "2b", 0.75, 0.25, 0.5], ["Al", "2c", 0.25, 0.25, 0.8719]], "relaxed_in": "r²SCAN", "before_relaxation": {"source": "a calculated one from the Open Quantum Materials Database", "space_group": "P4/nmm", "origin_choice": 2, "cell": {"a": 4.513, "c": 10.666}, "sites": [["La", "2c", 0.25, 0.25, 0.2565], ["Ag", "2a", 0.75, 0.25, 0], ["Ag", "2c", 0.25, 0.25, 0.6325], ["Ga", "2b", 0.75, 0.25, 0.5], ["Al", "2c", 0.25, 0.25, 0.8718]]}}, "notes_on_the_results": {"notes": ["No lower state came from starting with parallel or opposed spins."]}, "run_times": {"relaxation_and_ground_state": ["The learned potential PET-MAD, first guess at the structure, which DFT may not use (10 atoms): 17 s on 4 vCPUs (AMD EPYC).", "r²SCAN single point, 9 runs: from 9 s (10 atoms, 144 k-points, light settings) to 38 s (20 atoms, 72 k-points, spin-polarised, light settings) on 4 vCPUs (AMD EPYC), summing to 3.0 min.", "r²SCAN single point, 2 runs (20 atoms, 72 k-points, spin-polarised, light settings): 16 to 17 s each on 16 vCPUs (AMD EPYC).", "r²SCAN relaxation (10 atoms, 196 k-points, 6 steps): 11 s on 16 vCPUs (AMD EPYC).", "r²SCAN single point with band energies (10 atoms, 216 k-points, bands at 121 k-points): 7 s on 16 vCPUs (AMD EPYC).", "Together these used 27 vCPU-minutes."]}}